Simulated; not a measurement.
{"formula": "Ca2PtSb", "space_group": "P2_1/m", "property": "optical response and colour of a metal", "method": {"name": "r²SCAN+rVV10", "program": "dft", "known_error": "In our tests on 21 metals, its reflectance near 633 nm missed the measured one by 4 percentage points in the median, but by 19 to 28 in copper, TiN and AuAl₂, and in an earlier test by 38 in VN."}, "notes": ["The spectrum is that of independent particles, without local fields or spin–orbit coupling. The free electrons' damping isn't calculated, but taken as 0.1 eV. The transitions between bands are smeared by 0.1 eV, and their lifetimes, which would smooth peaks and dips, are left out.", "A reflectance is a flat surface's at normal incidence, and the colour is that of its mirror reflection in daylight. They and ε are means over polarisations. The film is free-standing and has that mean ε, and the sunlight is AM1.5G. The sphere is far smaller than the wavelength, and a value for a range is a mean over photon energy.", "The lowest plasmon is taken as the first energy at which ε₁ rises through zero with an ε₂ under 2, or under 5 if that zero is sharp. The strongest peak of energy loss can lie far higher. Over 8 eV ε₁ often grazes zero, so the plasmon can be many eV wide, and another zero could have counted. Its energy hasn't been tested against measurement."], "structure": {"cell": {"a": 5.938, "b": 4.486, "c": 8.219, "beta": 108.75}, "sites": [["Ca", "2e", 0.1788, 0.25, 0.4128], ["Ca", "2e", 0.7377, 0.25, 0.9382], ["Pt", "2e", 0.1661, 0.25, 0.7858], ["Sb", "2e", 0.6282, 0.25, 0.2916]], "relaxed_in": "r²SCAN+rVV10", "starting_structure": "a calculated one from the Alexandria database"}, "values": {"unscreened_plasma_energy_of_free_electrons_eV": 2.74, "least_unscreened_plasma_energy_over_polarisations_eV": 1.38, "polarisation_of_plasmon_and_onset": "in the direction in which the crystal conducts best", "lowest_plasmon_eV": 12.13, "interband_onset_eV": null, "reflectance_percent": {"450 nm": 46, "550 nm": 47, "633 nm": 46, "650 nm": 45}, "permittivity_at_633_nm": {"ε1": 7.8, "ε2": 18}, "interband_ε2": {"0.5 eV": 15, "0.75 eV": 7.7, "1 eV": 8.5, "1.25 eV": 9.4, "1.5 eV": 11, "2 eV": 18, "3 eV": 8.1, "5 eV": 6.0}, "colour_CIELAB": {"L*": 74, "a*": -1, "b*": 1, "C*": 1}, "sunlight_absorbed_by_an_opaque_piece_percent": 56, "daylight_through_a_10_nm_film_percent": 30, "width_of_hyperbolic_range_eV": 0.37, "absorption_of_a_small_sphere_in_water_um2_per_um3": {"400 to 700 nm": 19, "700 to 1350 nm": 6.5}, "mean_interband_ε2_from_800_to_2500_nm": 9.4}, "ground_state": {"method": "r²SCAN+rVV10", "program": "dft", "energy_above_hull_meV_per_atom": 150, "magnetic_order": "none"}, "notes_on_the_results": {"notes": ["The free electrons' plasma energy is 2.74 eV (3.8 along b, 2.4 at 27° from a and 1.4 at 46° from c). The plasmon is given for light polarised in the direction in which the crystal conducts best. That polarisation's ε₁ first rises through zero at 1.13 eV, but with an ε₂ of 9.9 that is too damped to count as a plasmon. The lowest zero that is sharp, or has little loss, is the plasmon at 12.13 eV.", "Up to 8 eV, the mean ε₂ of the transitions between bands has a local peak of 18 at 2.0 eV. For light polarised in the direction in which the crystal conducts best, the ε₂ of the transitions between bands is already over 1 at 0.3 eV, the lowest energy that is looked at, so no onset is given. A clear window, in which it stays under 1 just above the plasmon, is looked for only where the plasmon lies under 5 eV.", "At 633 nm, by axis, ε is 7.2 + 16i along b, 7.7 + 12i at 17° from a and 8.7 + 25i at 36° from c. Depending on the polarisation, the reflectance runs from 40 to 53%, a contrast of 14 points by the unrounded values.", "The absorption of a small sphere of it in water has no strong, clear peak between 0.5 and 5 eV, but rises to 70 μm² per μm³ by 5 eV. The sphere's plasmon needs ε₁ near −3.5 and a small ε₂.", "From 0.51 eV to 0.88 eV the crystal is hyperbolic: ε₁ is negative for one polarisation and positive for another, and in both larger in size than ε₂. The loss matters least at 0.68 eV, where ε is −28 + 12i along b and 14 + 7.1i at 52° from c. Its lower end is set by the positive ε₁, and just beyond it ε is 7.3 + 7.9i at 54° from c. Its upper end is set by the negative ε₁, and just beyond it ε is −8.8 + 9.3i along b."]}, "run_times": {"this_property": ["r²SCAN+rVV10 single point with independent-particle optics (8 atoms, 280 k-points, 140-point k-mesh for the optics, 142 bands, k·p interpolation between the k-points): 43 s on 16 vCPUs (Intel Xeon)."]}}